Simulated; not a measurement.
{"formula": "LiCl", "space_group": "Fm-3m", "property": "the gap and the moments in a hybrid functional", "method": {"name": "a hybrid functional, starting from the crystal as relaxed in r²SCAN", "program": "dft", "settings": {"hybrid": "r2SCANh"}, "run_in": "r²SCANh", "as_run": ["The DFT code calculated the crystal as relaxed in r²SCAN, with no atom moved, in r²SCANh, which has 10% exact exchange at every range, with the rest of exchange and correlation from r²SCAN."], "in_general": "Bands and any moments are made self-consistent in the hybrid from the ground state's magnetic order, with atoms held and without spin–orbit coupling. The less a crystal screens, the more exact exchange it needs. In our tests against 125 nonmagnetic solids' measured gaps, HSE06 was mostly nearer where PBE0 gave under 5 eV, which averaged 0.5 too wide. PBE0 was nearer above. Beyond 6.5 eV both fell short. The DFT code gives the levels and the moments, and our own scripts find the band edges among them."}, "notes": ["The DFT code calculated the crystal as relaxed in r²SCAN, with no atom moved, in r²SCANh, which has 10% exact exchange at every range, with the rest of exchange and correlation from r²SCAN."], "values": {"band_gap_by_r²SCANh_in_eV": 7.99}, "structure": {"cell": {"a": 5.113}, "sites": [["Li", "4a", 0, 0, 0], ["Cl", "4b", 0.5, 0.5, 0.5]], "relaxed_in": "r²SCAN", "starting_structure": "a measured one from the Crystallography Open Database"}, "notes_on_the_results": {"notes": ["Band gap (r²SCANh): 7.99 eV, direct, at Γ. r²SCAN's own gap is 7.29 eV, and direct."]}, "run_times": {"this_calculation": ["r²SCANh single point with band energies (2 atoms, 5×5×5 k-mesh, bands at 2 k-points): 10 s on 16 vCPUs (Intel Xeon)."]}}